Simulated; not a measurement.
{"formula": "HgSb2", "space_group": "P-3m1", "property": "electron–phonon coupling and superconductivity", "method": {"name": "Harmonic phonons and their coupling to the electrons by linear response in r²SCAN, without spin–orbit coupling, and then the isotropic Eliashberg equations, with an assumed μ* of 0.13, the conventional value (arXiv:cond-mat/9604124), which we take at the phonons' root mean square energy", "program": "dft", "known_error": "In our tests on 39 superconductors it gave 0.3 to 5.5 times the measured transition temperature, and typically 1.3 times, on 20 its λ was typically 1.5 times the value inferred from experiment, and a few metals that hardly superconduct, or don't, got transitions of up to 12 K."}, "notes": ["The mesh of phonons stands for a supercell 13 Å wide. The electrons' smearing of 0.4 eV, with which the phonons were calculated, can hide a weak charge-density wave. For the sums over the Fermi surface, the phonons and their coupling were interpolated onto a much denser mesh.", "Spin–orbit coupling is left out, which may matter with Hg.", "Our own script gets the gap at 0 K, which is Δ and not 2Δ, from the isotropic transition by Mitrović's fit, the coherence length from that gap, and the penetration depth from λ and the plasma energy, as means over directions for a crystal without defects."], "caution": "Some of these results are doubtful; see the notes after them.", "structure": {"cell": {"a": 4.219, "c": 5.557}, "sites": [["Hg", "1a", 0, 0, 0], ["Sb", "2d", "1/3", "2/3", 0.3512]], "relaxed_in": "r²SCAN+rVV10", "starting_structure": "a calculated one, made by putting other elements into a structure from the Materials Project or the Crystallography Open Database and relaxing it with the learned potential PET-OMat"}, "values": {"electron_phonon_coupling_lambda": 0.78, "lambda_by_the_element_that_moves": {"Hg": 0.36, "Sb": 0.42}, "three_lowest_branches_share_of_lambda_percent": 56, "most_strongly_coupled_share_of_the_zone_that_gives_half_of_lambda_percent": 39, "superconducting_temperature_K": 2.4, "superconducting_temperature_at_other_mu_star_K": {"0.10": 3.1, "0.16": 1.8}, "superconducting_temperature_anisotropic_K": 2.4, "superconducting_temperature_by_mcmillans_formula_K": 2.6, "superconducting_temperature_by_allen_and_dynes_formula_K": 2.7, "superconducting_gap_meV": 0.37, "gap_spread_percent": 30, "london_penetration_depth_nm": 52, "coherence_length_nm": 320, "sommerfeld_coefficient_with_phonon_enhancement_mJ_per_K2_per_mol_of_formula_units": 3.7, "states_of_both_spins_at_fermi_level_per_eV_per_atom": 0.3, "plasma_energy_eV": 5.1, "root_mean_square_fermi_speed_1e6_m_per_s": 1.0, "coupling_weighted_logarithmic_mean_phonon_energy_meV": 6.2, "coupling_weighted_root_mean_square_phonon_energy_meV": 8.5, "lambda_times_mean_square_phonon_energy_meV2": 57, "phonon_energy_below_which_half_of_lambda_lies_meV": 5.6, "highest_phonon_energy_meV": 21}, "ground_state": {"method": "r²SCAN+rVV10", "program": "dft", "energy_above_hull_meV_per_atom": 41, "magnetic_order": "none"}, "notes_on_the_results": {"notes": ["The values aren't for the structure given, but for the one to which it relaxes again in r²SCAN without dispersion forces, where its volume is 4.3% larger.", "The density of states is averaged over much less than 0.1 eV, and a mean over that range differs from it.", "The anisotropic transition temperature is from equations that let the gap vary over the Fermi surface, and follow the density of states away from the Fermi level. At a quarter of that temperature, the middle 90% of the states at the Fermi level have gaps of 0.31 to 0.43 meV, a spread of 30% of their mean.", "With an eighth of the points on the mesh for the Fermi surface, λ comes out within 1%, and the transition within 0.1 K. The full mesh's density of states is within 3% of the converged one. The phonons' own mesh wasn't refined. At q = (0.5, 0, 0) and q = (0.5, 0, 0.5) in the reciprocal axes of the cell that is given, where a distortion would double the primitive cell, the phonons are merely interpolated, so an instability there could be missed."]}, "run_times": {"this_property": ["r²SCAN single point (3 atoms, 144 k-points): 5 s on 4 vCPUs (Intel Xeon 6975P-C).", "r²SCAN relaxation, 2 runs (3 atoms): 24 s (2,916 k-points, 6 steps) and 32 s (525 k-points, 8 steps) on 4 vCPUs (AMD EPYC).", "r²SCAN DFPT electron–phonon coupling with its ground state, Boltzmann resistivity and Eliashberg equations (3 atoms, 486 k-points, 18-point q-mesh, 9,216-point fine k- and q-mesh): 11 min on 16 vCPUs (AMD EPYC).", "Together these used 3.0 vCPU-hours."]}}